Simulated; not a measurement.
{"material": "amorphous SiO₂/largely crystalline HfO₂ with an oxide layer of 75% La and 25% B", "family": "dipole layers between amorphous silica and largely crystalline hafnia", "design": {"dopant": "B", "codopant": "La", "share": 75}, "added_cations_1e14_per_cm2": {"B": 1.81, "La": 5.44}, "method": "Learned potentials made this structure. NEP89 quenched the two films, and PET-MAD relaxed them, and then, with every mass set to 25 u, melted the middle of the stack at 5000 K, held it at 3200 K for 4.5 ps, cooled it to 1400 K in 9 ps and then to 100 K, and relaxed it. r²SCAN at 500 eV (PAW, Γ point, dipole correction) then relaxed it for up to 12 steps, towards 0.12 eV/Å. Atoms tagged 0 stayed where the potentials put them, and those tagged 2 moved as one body. The undoped stacks' and crystalline oxides' values were calculated beforehand in the DFT code, with the same PAW files. A threshold shift is the vacuum step of a blank, which is the same stack with a layer of HfO₂, less this stack's.", "check_against_measurements": "This method missed its check: for six elements, differences between mean shifts were 0.32 V off, where 0.25 was allowed and predicting no change gives 0.44. That supports a large change's direction, and not its size. The other quantities are unchecked.", "limits": "There is no silicon channel, gate metal or fixed charge, and the layer was put at the interface by hand. The potentials have no explicit long-range electrostatics. PET-MAD's energies favour large dipoles more than r²SCAN's do, so it probably exaggerates differences between layers. The slab's free faces can set its gap. The melt's height is fixed by an assumed volume for each oxide, which the added thickness mostly repeats.", "note": "This is one small glass. Its step scatters from glass to glass by 0.6 to 1.2 V, depending on the layer, so only the mean of many is a prediction. A state's shares are as the DFT code divides it among the atoms, and another division would give other shares.", "zero_of_the_shifts": "The blank only adds HfO₂ to HfO₂, which should shift nothing, yet its vacuum step lies 0.26 ± 0.05 V from that of the stack with no layer, for an unknown cause. So the zero of these shifts is unsure by about that much, and those from the blank were mostly more negative than the measured ones.", "threshold_shift_of_all_cells_V": {"mean": -0.609, "standard_error": 0.068, "cells": 127, "mean_from_the_stack_with_no_layer": -0.345}, "r2SCAN": {"vacuum_step_hafnia_less_silica_eV": -2.149, "slab_gap_eV": 3.238, "highest_filled_state_shares": {"O": 0.91, "Si": 0.0, "Hf": 0.0, "La": 0.06, "B": 0.03}, "lowest_empty_state_shares": {"O": 0.4, "Si": 0.0, "Hf": 0.59, "La": 0.0, "B": 0.0}, "threshold_shift_V": 0.727, "largest_force_left_eV_per_angstrom": 0.081, "dopants": {"B": {"effective_coordination_number": 2.9, "oxygen_bond_angstrom": 1.372, "share_of_its_oxygens_on_Si": 0.0, "share_of_its_oxygens_on_Hf": 0.5}, "La": {"effective_coordination_number": 5.08, "oxygen_bond_angstrom": 2.42, "share_of_its_oxygens_on_Si": 0.48, "share_of_its_oxygens_on_Hf": 0.48}}, "Si_O_Si_bridges": 42, "oxygens_on_one_Si": 12, "O_O_bonds": 0}, "structure_from_the_learned_potentials": {"cell_angstrom": [10.5, 10.5, 29.0], "elements": "O O Si O O O O O O Si Si O Si Si Si O O O Si O O O Si O O O Si Si O O Si O O O Si O Si O O Si O O O O O Si O Si O Si Si O O Si Si Si O O O O O Si O O O O Si Si O O O O Hf Hf O Hf O O Hf O Hf O O Hf Hf O Hf O Hf O O O O O O Hf O O O O O Hf O Hf O O Hf Hf O O Hf O O O O O O O O O Hf O O O O Hf O O Hf Hf Hf O O Hf O Hf Hf O O O O O Hf O O La B O O O O La O O La O B O O La La O O La", "tags": "10000100011111010100010000011110100100011101110110011100100100010010101011121212111122212122221111112211112121212221212212112212111122222222112211111111111111111111", "positions_angstrom": [[5.045, 4.136, 10.012], [2.27, 1.735, 8.273], [4.449, 5.534, 6.076], [8.019, 7.15, 5.083], [8.524, 3.012, 6.308], [1.306, 3.941, 9.918], [5.318, 6.712, 5.335], [0.569, 9.319, 8.523], [6.514, 10.289, 7.573], [2.903, 0.773, 9.477], [3.236, 6.908, 11.808], [7.28, 6.668, 10.947], [0.748, 0.273, 11.821], [3.801, 5.652, 14.362], [6.81, 8.898, 8.391], [7.836, 1.071, 13.619], [5.598, 1.404, 5.71], [8.319, 9.108, 9.032], [6.651, 0.181, 5.975], [6.735, 7.722, 7.281], [9.37, 0.597, 7.727], [4.084, 2.937, 12.222], [8.494, 4.187, 7.42], [1.124, 5.967, 8.199], [9.398, 8.479, 6.774], [2.342, 7.92, 7.052], [1.857, 1.486, 6.686], [10.148, 3.798, 9.959], [4.254, 1.471, 10.058], [8.465, 3.427, 18.138], [1.078, 2.024, 14.214], [7.057, 4.287, 8.121], [4.919, 6.77, 14.738], [2.818, 5.676, 5.982], [5.484, 4.293, 8.465], [0.762, 1.678, 12.691], [4.62, 2.615, 6.208], [8.17, 0.663, 5.538], [8.886, 5.684, 7.004], [6.121, 7.752, 10.988], [4.568, 4.161, 14.554], [6.398, 8.976, 12.044], [1.88, 10.378, 6.454], [4.733, 6.922, 11.189], [9.262, 3.028, 11.014], [1.155, 5.597, 9.784], [4.791, 5.529, 7.671], [0.471, 9.624, 14.641], [5.846, 8.612, 9.604], [1.972, 9.331, 7.687], [1.638, 6.504, 6.732], [10.061, 5.478, 10.282], [9.428, 9.719, 15.124], [4.068, 2.753, 13.813], [9.27, 1.555, 6.404], [6.573, 7.714, 5.661], [3.077, 8.28, 12.6], [0.367, 1.914, 6.127], [4.869, 4.063, 5.476], [6.48, 2.437, 11.263], [4.868, 2.918, 7.81], [9.285, 6.987, 6.122], [3.149, 9.836, 8.679], [7.47, 4.604, 14.382], [9.59, 3.572, 8.448], [6.321, 9.27, 5.189], [4.963, 2.713, 10.865], [9.541, 9.507, 8.03], [2.031, 0.414, 10.812], [3.066, 2.214, 5.888], [2.147, 6.528, 10.632], [0.346, 6.641, 5.73], [4.825, 10.135, 19.788], [1.432, 8.807, 19.637], [7.439, 7.173, 16.965], [3.085, 0.716, 22.38], [4.904, 10.439, 17.845], [8.334, 9.807, 21.901], [4.784, 6.94, 19.403], [6.583, 7.402, 23.914], [1.56, 1.809, 19.422], [4.601, 7.538, 17.452], [10.308, 5.983, 20.318], [8.563, 2.966, 20.165], [10.084, 5.963, 22.391], [3.08, 4.589, 23.864], [8.338, 3.298, 23.487], [3.2, 0.789, 20.304], [4.836, 8.55, 23.485], [4.902, 5.058, 18.264], [1.336, 7.079, 22.098], [4.833, 1.834, 22.094], [4.835, 7.081, 22.096], [3.082, 9.84, 23.848], [6.612, 3.034, 20.006], [7.922, 0.514, 15.415], [3.185, 5.659, 12.875], [9.894, 8.623, 19.412], [6.423, 9.676, 15.414], [9.509, 0.995, 20.087], [10.083, 7.401, 23.914], [3.084, 5.962, 22.391], [1.678, 7.592, 18.06], [1.31, 4.978, 19.662], [6.222, 8.525, 19.381], [0.136, 3.264, 19.819], [6.584, 5.966, 22.388], [6.268, 8.802, 17.188], [10.088, 2.149, 23.907], [3.159, 5.871, 20.248], [8.334, 8.553, 23.486], [1.499, 10.418, 18.623], [8.339, 4.558, 21.908], [1.338, 1.833, 22.089], [1.33, 9.805, 21.9], [1.206, 0.586, 15.077], [6.587, 9.845, 23.857], [3.505, 8.538, 19.891], [4.84, 9.806, 21.902], [10.089, 4.591, 23.865], [2.818, 7.648, 16.36], [3.084, 2.146, 23.914], [6.167, 5.795, 20.318], [0.118, 3.07, 14.923], [4.83, 4.555, 21.908], [4.834, 3.298, 23.489], [6.637, 0.451, 20.313], [6.585, 4.592, 23.859], [4.908, 4.009, 19.915], [10.377, 3.501, 16.828], [8.304, 9.833, 19.656], [2.92, 3.309, 19.645], [8.333, 7.082, 22.097], [10.086, 0.714, 22.381], [6.584, 2.152, 23.91], [1.335, 8.549, 23.485], [6.584, 0.716, 22.382], [3.087, 7.399, 23.917], [10.084, 9.843, 23.856], [8.336, 1.833, 22.094], [1.458, 2.367, 17.503], [7.887, 9.944, 17.729], [1.337, 3.298, 23.487], [1.335, 4.554, 21.906], [9.092, 1.786, 16.694], [9.835, 7.184, 17.108], [7.992, 2.47, 17.199], [1.003, 8.343, 15.505], [9.156, 5.099, 15.98], [6.807, 2.281, 16.641], [0.744, 9.634, 13.033], [7.964, 4.8, 11.976], [3.487, 9.372, 15.639], [2.549, 2.674, 14.419], [3.379, 0.968, 16.433], [9.93, 0.079, 10.977], [8.762, 5.092, 14.602], [9.454, 5.578, 13.585], [4.673, 1.373, 14.384], [6.333, 5.182, 16.291], [7.838, 0.577, 11.431], [2.663, 5.868, 15.505], [0.625, 5.123, 17.768], [4.77, 9.379, 13.637]]}, "structure_after_r2SCAN": {"cell_angstrom": [10.5, 10.5, 29.0], "elements": "O O Si O O O O O O Si Si O Si Si Si O O O Si O O O Si O O O Si Si O O Si O O O Si O Si O O Si O O O O O Si O Si O Si Si O O Si Si Si O O O O O Si O O O O Si Si O O O O Hf Hf O Hf O O Hf O Hf O O Hf Hf O Hf O Hf O O O O O O Hf O O O O O Hf O Hf O O Hf Hf O O Hf O O O O O O O O O Hf O O O O Hf O O Hf Hf Hf O O Hf O Hf Hf O O O O O Hf O O La B O O O O La O O La O B O O La La O O La", "tags": "10000100011111010100010000011110100100011101110110011100100100010010101011121212111122212122221111112211112121212221212212112212111122222222112211111111111111111111", "positions_angstrom": [[5.023, 4.18, 10.007], [2.27, 1.735, 8.273], [4.449, 5.534, 6.076], [8.019, 7.15, 5.083], [8.524, 3.012, 6.308], [1.24, 4.016, 10.001], [5.318, 6.712, 5.335], [0.569, 9.319, 8.523], [6.514, 10.289, 7.573], [2.879, 0.772, 9.473], [3.051, 7.063, 11.796], [7.109, 6.78, 10.892], [0.634, 0.381, 11.707], [3.535, 5.779, 14.34], [6.81, 8.898, 8.391], [7.89, 1.224, 13.554], [5.598, 1.404, 5.71], [8.314, 9.093, 9.03], [6.651, 0.181, 5.975], [6.735, 7.722, 7.281], [9.37, 0.597, 7.727], [3.941, 3.086, 12.175], [8.494, 4.187, 7.42], [1.124, 5.967, 8.199], [9.398, 8.479, 6.774], [2.342, 7.92, 7.052], [1.857, 1.486, 6.686], [10.087, 3.846, 9.968], [4.203, 1.504, 10.087], [8.289, 3.71, 17.986], [0.879, 2.198, 14.07], [7.057, 4.287, 8.121], [4.578, 6.955, 14.78], [2.818, 5.676, 5.982], [5.484, 4.293, 8.465], [0.682, 1.803, 12.544], [4.62, 2.615, 6.208], [8.17, 0.663, 5.538], [8.886, 5.684, 7.004], [5.973, 7.88, 10.963], [4.356, 4.322, 14.528], [6.254, 9.115, 12.006], [1.88, 10.378, 6.454], [4.557, 7.118, 11.201], [9.151, 3.101, 10.996], [1.062, 5.663, 9.787], [4.791, 5.529, 7.671], [0.236, 9.788, 14.552], [5.769, 8.703, 9.556], [1.972, 9.331, 7.687], [1.638, 6.504, 6.732], [9.951, 5.535, 10.207], [9.226, 9.815, 15.154], [3.89, 2.916, 13.767], [9.27, 1.555, 6.404], [6.573, 7.714, 5.661], [2.846, 8.421, 12.603], [0.367, 1.914, 6.127], [4.869, 4.063, 5.476], [6.361, 2.476, 11.335], [4.868, 2.918, 7.81], [9.285, 6.987, 6.122], [3.149, 9.836, 8.679], [7.261, 4.915, 14.224], [9.59, 3.572, 8.448], [6.321, 9.27, 5.189], [4.87, 2.777, 10.872], [9.541, 9.507, 8.03], [1.998, 0.413, 10.804], [3.066, 2.214, 5.888], [1.985, 6.674, 10.614], [0.346, 6.641, 5.73], [4.619, 10.436, 19.653], [1.247, 9.105, 19.459], [7.223, 7.434, 16.879], [2.877, 1.011, 22.241], [4.702, 10.714, 17.715], [8.127, 10.103, 21.762], [4.578, 7.241, 19.299], [6.376, 7.698, 23.775], [1.343, 2.119, 19.288], [4.373, 7.834, 17.379], [10.112, 6.3, 20.183], [8.357, 3.251, 20.013], [9.877, 6.259, 22.252], [2.873, 4.885, 23.726], [8.13, 3.594, 23.348], [2.992, 1.088, 20.166], [4.628, 8.846, 23.346], [4.706, 5.336, 18.131], [1.128, 7.375, 21.96], [4.626, 2.129, 21.955], [4.627, 7.377, 21.957], [2.875, 10.135, 23.709], [6.403, 3.341, 19.862], [7.761, 0.712, 15.348], [3.001, 5.788, 12.828], [9.7, 8.95, 19.254], [6.244, 9.884, 15.276], [9.281, 1.284, 19.938], [9.875, 7.697, 23.775], [2.877, 6.258, 22.252], [1.501, 7.85, 17.937], [1.091, 5.286, 19.506], [6.021, 8.827, 19.277], [-0.075, 3.564, 19.722], [6.376, 6.261, 22.249], [6.038, 9.06, 17.06], [9.881, 2.444, 23.769], [2.963, 6.152, 20.115], [8.127, 8.849, 23.347], [1.344, 10.719, 18.441], [8.132, 4.853, 21.769], [1.131, 2.129, 21.95], [1.122, 10.1, 21.762], [0.938, 0.769, 14.959], [6.379, 10.141, 23.718], [3.298, 8.839, 19.791], [4.632, 10.102, 21.763], [9.882, 4.887, 23.726], [2.647, 7.812, 16.208], [2.877, 2.441, 23.775], [5.964, 6.084, 20.187], [-0.081, 3.276, 14.732], [4.623, 4.851, 21.77], [4.626, 3.594, 23.35], [6.43, 0.757, 20.178], [6.378, 4.888, 23.72], [4.688, 4.303, 19.778], [10.198, 3.779, 16.632], [8.078, 10.106, 19.51], [2.702, 3.602, 19.504], [8.126, 7.378, 21.958], [9.879, 1.01, 22.242], [6.377, 2.447, 23.771], [1.127, 8.844, 23.347], [6.377, 1.012, 22.244], [2.88, 7.695, 23.778], [9.876, 10.139, 23.717], [8.128, 2.128, 21.956], [1.253, 2.664, 17.37], [7.655, 10.231, 17.592], [1.13, 3.593, 23.348], [1.127, 4.849, 21.767], [8.936, 2.045, 16.568], [9.61, 7.488, 16.953], [7.836, 2.746, 17.051], [0.836, 8.515, 15.379], [8.955, 5.361, 15.824], [6.653, 2.589, 16.479], [0.45, 9.774, 12.94], [7.831, 4.902, 11.852], [3.29, 9.562, 15.525], [2.358, 2.815, 14.334], [3.08, 1.149, 16.338], [9.877, 0.256, 10.768], [8.57, 5.358, 14.447], [9.312, 5.756, 13.43], [4.503, 1.548, 14.342], [6.187, 5.383, 16.197], [7.789, 0.662, 11.365], [2.355, 5.979, 15.437], [0.382, 5.399, 17.641], [4.562, 9.598, 13.508]]}, "run_times": ["melt and quench of 2 cells with the learned potential PET-MAD, 64 runs (164 atoms): 2,073 to 5,187 s each on 4 vCPUs (AMD EPYC, Intel Xeon).", "r²SCAN relaxation, 127 runs (164 atoms): 141 to 1,256 s each on 16 vCPUs (AMD EPYC, Intel Xeon).", "HSE06 single point, 4 runs (164 atoms): 614 to 1,033 s each on 16 vCPUs (Intel Xeon)."]}